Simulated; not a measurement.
{"formula": "Ta3Ni4", "space_group": "I4/mmm", "property": "relaxed structure and formation energy", "method": {"name": "r²SCAN", "program": "dft", "known_error": "On alloys and other crystals with few anions or none in our tests, it missed measured formation enthalpies by 0.05 eV per atom and volumes by 1.5% on average. Its competing phases and elements may have used one too. Put on one zero, their energies agreed within 0.13 meV per atom in nine of ten, but about one magnetic run in fifty ended in another state."}, "notes": ["A learned potential took the relaxation's first steps, and DFT finished it. No distortion of lower symmetry was looked for, except any that an order of spins or orbitals brings, so the crystal may be unstable against one.", "The values with spin–orbit coupling rest on a further run, with no atom moved. All the others leave it out.", "The hull is built from a list of measured and predicted phases of these elements, in the same method. Most of those were relaxed by a learned potential and then loosely by DFT, which in a few left the potential's cell as it was.", "In our tests the cohesive energies of 22 transition metals missed by 0.4 eV per atom on average, and a compound carries its elements' errors in proportion.", "The states at the Fermi level are averaged over about 0.1 eV.", "A label such as Ta1 counts that element's sites, in the structure's order.", "The formation energy is relative to bcc Ta and ferromagnetic fcc Ni.", "Our list of phases has no other structure of this formula, so none was compared."], "structure": {"cell": {"a": 3.142, "c": 19.391}, "sites": [["Ta", "2a", 0, 0, 0], ["Ta", "4e", 0, 0, 0.2976], ["Ni", "4e", 0, 0, 0.1355], ["Ni", "4e", 0, 0, 0.4329]], "relaxed_in": "r²SCAN", "before_relaxation": {"source": "a calculated one from the Alexandria database", "space_group": "I4/mmm", "cell": {"a": 3.169, "c": 19.568}, "sites": [["Ta", "2a", 0, 0, 0], ["Ta", "4e", 0, 0, 0.2972], ["Ni", "4e", 0, 0, 0.1357], ["Ni", "4e", 0, 0, 0.4327]]}}, "values": {"formation_energy_eV_per_atom": -0.273, "energy_above_hull_meV_per_atom": 30, "cohesive_energy_eV_per_atom": 6.34, "band_gap_eV": 0.0, "states_at_fermi_level_per_eV_per_atom": 0.47, "unenhanced_sommerfeld_coefficient_mJ_per_K2_per_mol_of_atoms": 1.1, "density_g_per_cm3": 13.49, "volume_Å3_per_atom": 13.67, "magnetic_order": "none", "formation_energy_with_spin_orbit_eV_per_atom": -0.28, "band_gap_with_spin_orbit_eV": 0.0, "states_at_fermi_level_with_spin_orbit_per_eV_per_atom": 0.46, "dimensions_of_bonding": 3, "is_polar": false, "nearest_neighbours_Å": {"Ta–Ni": 2.57}, "neighbours": {"Ta1": "10 Ni (8 at 2.57 and 2 at 2.63 Å) and 4 Ta at 3.14 Å", "Ta2": "6 Ni (4 at 2.57, 1 at 2.62 and 1 at 3.14 Å) and 8 Ta (4 at 2.89 and 4 at 3.14 Å)", "Ni1": "6 Ta (4 at 2.57, 1 at 2.63 and 1 at 3.14 Å) and 4 Ni at 2.59 Å", "Ni2": "5 Ta (4 at 2.57 and 1 at 2.62 Å) and 5 Ni (4 at 2.59 and 1 at 2.60 Å)"}, "lowest_mixture_of_other_formulas": [{"formula": "TaNi3", "space_group": "I4/mmm", "share_of_atoms": 0.571, "formation_energy_eV_per_atom": -0.341, "structure_is_from": "the Materials Project"}, {"formula": "Ta2Ni", "space_group": "I4/mcm", "share_of_atoms": 0.429, "formation_energy_eV_per_atom": -0.253, "structure_is_from": "the Materials Project"}], "energy_above_that_mixture_meV_per_atom": 30}, "notes_on_the_results": {"notes": ["The relaxed crystal is itself among the listed phases, one from Alexandria.", "No lower state came from starting with parallel spins."]}, "run_times": {"relaxation_and_ground_state": ["The learned potential PET-OMat, first guess at the structure, which DFT may not use (7 atoms): 11 s on 4 vCPUs (AMD EPYC).", "r²SCAN single point, 5 runs (7 atoms): from 7 s (324 k-points, light settings) to 12 s (1,024 k-points) on 4 vCPUs (AMD EPYC), summing to 47 s.", "r²SCAN relaxation (7 atoms, 400 k-points, 7 steps): 8 s on 4 vCPUs (AMD EPYC).", "r²SCAN single point with band energies (7 atoms, 484 k-points, bands at 218 k-points): 12 s on 4 vCPUs (AMD EPYC).", "r²SCAN single point with density of states (7 atoms, 243 k-points, 1,944-point k-mesh for the density of states): 12 s on 4 vCPUs (AMD EPYC).", "r²SCAN+SOC single point with density of states (7 atoms, 243 k-points, 1,944-point k-mesh for the density of states): 14 s on 16 vCPUs (AMD EPYC).", "Together these used 9.7 vCPU-minutes."]}}